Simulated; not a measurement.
{"formula": "NbO2F", "space_group": "Ima2", "property": "relaxed structure and formation energy", "method": {"name": "r²SCAN", "program": "dft", "known_error": "On oxides and halides in our tests, it missed measured formation enthalpies by 0.07 eV per atom and volumes by 1% on average. Its competing phases and elements may have used any of our builds. Put on one zero, their energies agreed within 0.13 meV per atom in nine of ten, but about one magnetic run in fifty ended in another state."}, "notes": ["A learned potential took the relaxation's first steps, and DFT finished it. No distortion of lower symmetry was looked for, except any that an order of spins or orbitals brings, so the crystal may be unstable against one.", "The hull is built from a list of measured and predicted phases of these elements, in the same method. Most of those were relaxed by a learned potential and then loosely by DFT, which in a few left the potential's cell as it was.", "In our tests the cohesive energies of 22 transition metals missed by 0.4 eV per atom on average, and a compound carries its elements' errors in proportion.", "A label such as O1 counts that element's sites, in the structure's order.", "The formation energy is relative to bcc Nb, O₂ molecules and F₂ molecules.", "The gap in r²SCAN is typically 20 to 30% too narrow, by our tests."], "values": {"formation_energy_eV_per_atom": -3.061, "energy_above_hull_meV_per_atom": 37, "cohesive_energy_eV_per_atom": 6.31, "band_gap_eV": 2.73, "gap_is_direct": true, "least_direct_gap_eV": 2.73, "density_g_per_cm3": 3.99, "volume_Å3_per_atom": 14.96, "magnetic_order": "none", "dimensions_of_bonding": 3, "is_polar": true, "nearest_neighbours_Å": {"Nb–O": 1.82, "Nb–F": 2.11}, "neighbours": {"Nb": "4 O (1 at 1.82, 2 at 1.88 and 1 at 2.06 Å) and 2 F at 2.11 Å [NbO₄F₂ octahedron, uneven bonds, angles 83 to 97°]", "O1": "2 Nb at 1.88 Å (161° apart)", "O2": "2 Nb at 1.82 and 2.06 Å (163° apart)", "F": "2 Nb at 2.11 Å (174° apart)"}, "shortest_distances_of_other_pairs_Å": {"Nb–Nb": 3.72}, "lowest_mixture_of_other_formulas": [{"formula": "Nb3O7F", "space_group": "Cm", "share_of_atoms": 0.688, "formation_energy_eV_per_atom": -2.963, "structure_is_by_analogy": true}, {"formula": "NbOF3", "space_group": "Cmcm", "share_of_atoms": 0.312, "formation_energy_eV_per_atom": -3.263, "structure_is_from": "our own calculations"}], "energy_above_that_mixture_meV_per_atom": -3}, "measured": ["Measured on NbO2F (alloy, Pm-3m): band gap 3.1 eV (diffuse reflectance).", "Measured on NbO2F (alloy, Pm-3m): band gap 3.2 eV.", "Measured on NbO2F (Pm-3m): density 4 g/cm³.", "Measured on NbO2F (ReO3 type, Pm-3m): optical gap 3.1 eV (diffuse reflectance)."], "structure": {"cell": {"a": 5.625, "b": 5.569, "c": 7.643}, "sites": [["Nb", "4b", 0.25, 0.218, 0], ["O", "4a", 0, 0, 0.0402], ["O", "4b", 0.25, 0.1971, 0.7618], ["F", "4a", 0, 0, 0.4856]], "relaxed_in": "r²SCAN", "before_relaxation": {"source": "a calculated one from the Alexandria database", "space_group": "Ima2", "cell": {"a": 5.698, "b": 5.718, "c": 7.877}, "sites": [["Nb", "4b", 0.25, 0.2211, 0], ["O", "4a", 0, 0, 0.0194], ["O", "4b", 0.25, 0.2428, 0.7671], ["F", "4a", 0, 0, 0.5167]]}}, "notes_on_the_results": {"notes": ["Through its 4 O and 2 F, Nb shares corners with 6 Nb (Nb–O/F–Nb 161 to 174°).", "The crystal lies 37 meV per atom above another structure of this formula, one from our own calculations in space group P3_121. That structure has a formation energy of −3.098 eV per atom and 15.0 Å³ per atom, and is listed with 12 atoms in its primitive cell. On its own mesh of k-points, that structure's gap is 3.0 eV in r²SCAN.", "No moments survive from a start with parallel spins.", "The band gap is direct, at Γ."]}, "run_times": {"relaxation_and_ground_state": ["The learned potential PET-MAD, first guess at the structure, which DFT may not use (8 atoms): 17 s on 4 vCPUs (Intel Xeon).", "r²SCAN single point, 2 runs (8 atoms): 10 s (4×4×4 k-mesh, spin-polarised) and 10 s (300 k-points) on 4 vCPUs (AMD EPYC).", "r²SCAN relaxation (8 atoms, 4×4×4 k-mesh, 11 steps): 16 s on 4 vCPUs (AMD EPYC).", "r²SCAN single point with band energies, 2 runs (8 atoms, 4×4×4 k-mesh): 7 s (bands at 27 k-points) and 13 s (bands at 95 k-points) on 4 vCPUs (AMD EPYC).", "Together these used 4.9 vCPU-minutes."]}}